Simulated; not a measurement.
{"step": "SiH3N(C(CH3)(NCH3))(CH3)* → Me-amd* + SiH3*", "abbreviations": {"Me-amd": "N,N'-dimethylacetamidinate, C4H9N2"}, "face": "Ru(0001)", "about": "Part of a network of reactions for the thermal atomic layer deposition of Ru on itself. The slab was cut from the crystal at rev-vdW-DF2's lattice (a = 2.711, c = 4.276 Å), and is 6.4 Å thick, with its lowest 50% of atoms held. In rev-vdW-DF2's tests of this slab with Cl, CO and an adatom, a finer k-mesh than the energies' moved an energy of adsorption by up to 0.01 eV (0.5%), a wider cell (where the site was the same) by 0.01 eV (0.6%), and more held layers by 0.07 eV (3.3%), where the percentages are of those energies' mean size.", "method": "Plane-wave PAW DFT in our DFT code. rev-vdW-DF2 made the structures and vibrations, from starts that learned potentials proposed, and r²SCAN+rVV10, optB88-vdW and RPBE are single points on those structures. optB88-vdW is close kin to rev-vdW-DF2, so their agreement shows little, and RPBE has no dispersion, so it binds large fragments too weakly. A star marks what is adsorbed. Each fragment is alone in its cell on a clean face, where a film that grows is crowded and rough. Energies are electronic, with no zero-point energy unless they say so. The slab is Ru64, with its lowest 32 atoms held, in a cell of 1.02 nm² by 25 Å, with a dipole correction. Its k-mesh is 2×2 shifted for structures and 3×3 shifted for energies, which are extrapolated from a Gaussian smearing of 0.2 eV. Each energy had a search for lower electronic states. rev-vdW-DF2's also tested for a magnet, and the other methods have spin only where it found one. Wavenumbers are with the slab held still, so by the reduced mass the stretch of a bond to one of its atoms is too low, by up to about half where that atom is much the lighter. Reactants and products are each at their lowest found, and apart, from runs that aren't among those timed here. For a metal complex that any cycle doses, a whole silane, H2, O2, O3 and N2O, that is only among the forms in which it lands from the gas. Free molecules and solids were relaxed in rev-vdW-DF2 too, in cells and meshes of their own, and each method has one cutoff for them and the slab. Atoms count as bonded within 1.22 times the sum of their covalent radii plus 0.1 Å, and hollows of different stacking aren't told apart.", "search": "The learned potential PET-MAD began 36 scans and 80 guesses with the bonds half made, and refined the lowest. Another learned potential climbed from 32 copies of the lowest tops. DFT tried 1 of the lowest paths, and a lower one may exist. Moves between sites and conformers are taken to be faster than the step. One calculator jumped between all these structures, which is the likely cause of any warning on its trajectory's energy.", "known_errors": ["Against 15 barriers of small molecules on Ru, Rh, Ir and NiAl, derived from measurements (three are those of functionals that match molecular beams, one of them RPBE), the mean absolute error was 0.41 eV (46% of the mean size) in rev-vdW-DF2, 0.50 (55%) in r²SCAN+rVV10, 0.35 (39%) in optB88-vdW and 0.16 (18%) in RPBE. On average rev-vdW-DF2 put the 7 from the gas 0.56 eV (77%) too low, the 5 splittings on the surface 0.29 eV (31%) too low and the 3 recombinations 0.28 eV (22%) too high. In rev-vdW-DF2, 29 differences between them of over 0.2 eV (0.87 on average) were 58% off, and 86% had the right sign. So rev-vdW-DF2 missed our pass mark (0.2 eV and 25%, with differences under 50% off and 85% right in sign). RPBE met it. Trends between faces are barely tested. No measured case had a halogen, a precursor or a large ligand, or was on Mo or a silicide.", "A random 162 steps were searched again on PET-MAD alone, about three times as hard and from another seed. In rev-vdW-DF2 its top was over 0.1 eV lower (about 14% of a typical barrier) in 24, and that much higher in 11. Only 10 of the lower ones were converged saddles that lead to the products, and those were at most 0.5 eV lower.", "As a test of the program alone, VASP made r²SCAN+rVV10 single points on the same structures for 1099 steps of smaller fragments without spin. Its barriers differed from our DFT code's by a mean 0.004 eV (0.6% of their mean size), and by at most 0.03."], "outcome": "On the lowest proposed path DFT couldn't converge this step's saddle, so the barrier is only an estimate, which may be too high or too low. The top is no stationary point: DFT relaxed it with its reacting coordinates held where PET-MAD's path was highest, and with springs on any other bond within the adsorbate that was about to part. ", "in_rev-vdW-DF2": {"apart": {"Me-amd*": "N to 2 Ru; N to 1 Ru", "SiH3*": "Si to 3 Ru; H to 1 Ru (×2)"}, "at_the_top": {"bonds_to_the_slab_Å": {"N11–Ru(s)": [2.27], "Si16–Ru(s)": [2.34, 2.54, 2.92], "H17–Ru(s)": [1.68], "H19–Ru(s)": [1.68]}, "own_bonds_Å": {"C1–N5": 1.45, "N5–C6": 1.31, "C6–C7": 1.49, "C6–N11": 1.38, "N11–C12": 1.46, "N5–Si16": 1.95, "N11–Si16": 2.24, "Si16–H17": 1.78, "Si16–H18": 1.5, "Si16–H19": 1.77}, "bader_charge_e": 0.11, "bader_charges_e": {"C1": 0.34, "N5": -1.36, "C6": 1.0, "C7": 0.01, "N11": -1.18, "C12": 0.33, "Si16": 2.07}, "work_function_eV": {"clean": 5.3, "with_it": 3.7}, "d_band_centre_of_the_bonded_atoms_when_clean_eV": -1.46, "largest_move_of_a_slab_atom_Å": 0.13, "wavenumbers_cm-1": "145i 47i 55 57 85 86 113 119 186 194 242 257 275 295 311 356 384 430 511 551 573 613 787 815 836 915 946 1003 1033 1078 1087 1099 1129 1173 1322 1354 1378 1396 1400 1409 1415 1422 1432 1437 1592 1725 1749 2078 2825 2883 2920 2928 2929 2985 2985 3005 3048"}}, "notes": ["SiH3N(C(CH3)(NCH3))(CH3)* has no energy, as it relaxed to SiH2N(C(CH3)(NCH3))(CH3)* + H*."], "doubts": ["Some of these results are doubtful; see the notes after them."], "notes_on_the_results": {"doubts": ["On PET-MAD the molecule broke as it landed in 68 of 112 tries, so it probably also has a faster way to split than this one."]}, "run_times": ["a search for a fragment's poses with the learned potential PET-MAD (83 atoms): 1,157 s on 16 vCPUs (Intel Xeon).", "a search for a step's saddles with the learned potential PET-MAD (83 atoms): 3,238 s on 16 vCPUs (AMD EPYC).", "rev-vdW-DF2 search for a saddle and its ends in our DFT code, with the learned potential PET-MAD choosing the steps (83 atoms): 767 s on 16 vCPUs (AMD EPYC).", "rev-vdW-DF2 relaxation of a slab in our DFT code (64 atoms): 29 s on 16 vCPUs (AMD EPYC).", "rev-vdW-DF2 single point on a slab in our DFT code, with a search for lower electronic states, 3 runs (64 to 83 atoms): 18 to 319 s each on 16 vCPUs (AMD EPYC).", "r²SCAN+rVV10 single point on a slab in our DFT code, with a search for lower electronic states, 2 runs (64 to 83 atoms): 115 to 253 s each on 16 vCPUs (AMD EPYC, Intel Xeon).", "optB88-vdW single point on a slab in our DFT code, with a search for lower electronic states, 2 runs (64 to 83 atoms): 35 to 185 s each on 16 vCPUs (AMD EPYC, Intel Xeon).", "RPBE single point on a slab in our DFT code, with a search for lower electronic states, 2 runs (64 to 83 atoms): 31 to 108 s each on 16 vCPUs (AMD EPYC, Intel Xeon).", "searches for saddles and their ends with a learned potential, and not DFT (83 atoms): 9 s on one shared H100.", "rev-vdW-DF2 force constants of an adsorbate by finite differences in our DFT code, 4 runs (83 atoms): 358 to 1,528 s each on 16 vCPUs (AMD EPYC, Intel Xeon)."]}